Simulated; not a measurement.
{"series": "Loss of Et from ZrEt3Z as a radical, in the gas", "what_changes": "the ligand Z, which stays", "about": "These values are gathered from the members' own records, and the series may have further members that aren't given here. A pair of members is compared in the methods that have both. The methods disagree on it if two put it in opposite orders, each by more than any stated margin, and it's otherwise too close to tell if one is within that margin. Signs are counted likewise. A percentage is null where the mean size is within the margin. Agreement between methods doesn't show that they're right.", "quantities": [{"quantity": "the reaction's enthalpy at 298 K, in kJ/mol", "methods_and_checks": ["Single points, in Gaussian bases, on PBE0-D3(BJ) structures, with shared vibrational and spin–orbit terms. CCSD(T) is in a triple-zeta basis, with MP2's correction to quadruple zeta. A member may never have been made. The check that follows covers only the members that are marked as within it. On 30 measured transition metals' bond enthalpies (nearly all to F, Cl or methyl, and none of them to Zr or Hf), ωB97M-V is off by a mean of 18 kJ/mol (4.8%), and passes the marks that were set beforehand."], "members": [{"member": "Zr(MeCp)Et3 (Z = MeCp, methylcyclopentadienyl)", "ωB97M-V": 262.6, "PBE0-D3(BJ)": 248.6, "r²SCAN-D4": 234.5, "ωB97M(2)": 264.2, "CCSD(T)": 264.1}, {"member": "ZrEt4 (Z = Et)", "ωB97M-V": 292.4, "PBE0-D3(BJ)": 277.3, "r²SCAN-D4": 263.4, "ωB97M(2)": 290.7, "CCSD(T)": 292.8}], "agreement": {"margin": 4.0, "all methods": {"on_each_member's_sign": {"agree": 2, "disagree": 0}, "on_each_pair's_order": {"agree": 1, "disagree": 0}}, "PBE0-D3(BJ) against ωB97M-V": {"on_each_member's_sign": {"agree": 2, "disagree": 0}, "on_each_pair's_order": {"agree": 1, "disagree": 0}, "mean_difference": -14.5, "mean_absolute_difference_as_percent_of_the_mean_size": 5.2, "mean_absolute_difference_in_changes_between_members_as_percent_of_their_mean_size": 3.7}, "r²SCAN-D4 against ωB97M-V": {"on_each_member's_sign": {"agree": 2, "disagree": 0}, "on_each_pair's_order": {"agree": 1, "disagree": 0}, "mean_difference": -28.6, "mean_absolute_difference_as_percent_of_the_mean_size": 10.3, "mean_absolute_difference_in_changes_between_members_as_percent_of_their_mean_size": 3.0}, "ωB97M(2) against ωB97M-V": {"on_each_member's_sign": {"agree": 2, "disagree": 0}, "on_each_pair's_order": {"agree": 1, "disagree": 0}, "mean_difference": -0.05, "mean_absolute_difference_as_percent_of_the_mean_size": 0.6, "mean_absolute_difference_in_changes_between_members_as_percent_of_their_mean_size": 11.1}, "CCSD(T) against ωB97M-V": {"on_each_member's_sign": {"agree": 2, "disagree": 0}, "on_each_pair's_order": {"agree": 1, "disagree": 0}, "mean_difference": 0.95, "mean_absolute_difference_as_percent_of_the_mean_size": 0.3, "mean_absolute_difference_in_changes_between_members_as_percent_of_their_mean_size": 3.7}}}, {"quantity": "the length of the bond that breaks, in Å", "methods_and_checks": ["Relaxed in PBE0-D3(BJ), in the DFT code. On 33 measured gas-phase bond lengths, PBE0-D3(BJ) is off by a mean of 0.009 Å (0.5%), and passes the marks that were set beforehand."], "members": [{"member": "Zr(MeCp)Et3 (Z = MeCp, methylcyclopentadienyl)", "PBE0-D3(BJ)": 2.26}, {"member": "ZrEt4 (Z = Et)", "PBE0-D3(BJ)": 2.226}]}]}